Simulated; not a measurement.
{"formula": "PtCuAu14", "space_group": "Amm2", "property": "Bader charges", "method": {"name": "r²SCAN, with Bader's analysis of the density", "program": "our DFT code", "known_error": "In our tests on over 100 crystals, our DFT code's and VASP's mean charges of an element differed by 0.01 e in the median, and by about 0.3 e at most, in perchlorates, where our DFT code's match a calculation with all the electrons."}, "notes": ["Sites are numbered by element in the order of the structure's list, and are given only where an element's atoms differ by 0.05 e or more.", "A Bader charge is not an oxidation state: in a salt it's usually smaller, and in an alloy it also counts how the atoms share the space.", "Our own script averages the atoms' charges, and gives any maximum of the density on a bond between two like atoms of a non-metal or metalloid to those atoms.", "Electrons between the atoms, as in an electride, count as an atom's unless the density has a maximum there.", "The values leave out spin–orbit coupling."], "values": {"mean_charges_e": {"Pt": -0.19, "Cu": 0.44, "Au": -0.02}, "charges_of_unlike_sites_e": {"Au1": -0.02, "Au2": -0.01, "Au3": -0.01, "Au4": 0.01, "Au5": -0.05, "Au6": 0.0, "Au7": -0.03}, "mean_basin_volumes_Å3": {"Pt": 17.8, "Cu": 11.6, "Au": 17.4}}, "structure": {"cell": {"a": 9.517, "b": 5.787, "c": 9.921}, "sites": [["Pt", "2a", 0, 0, 0], ["Cu", "2a", 0, 0, 0.4996], ["Au", "2b", 0.5, 0, 0.1607], ["Au", "2b", 0.5, 0, 0.6607], ["Au", "4c", 0.2459, 0, 0.3315], ["Au", "4c", 0.2492, 0, 0.8308], ["Au", "4d", 0, 0.2499, 0.2524], ["Au", "4e", 0.5, 0.249, 0.4119], ["Au", "8f", 0.2409, 0.2474, 0.5787]], "relaxed_in": "r²SCAN", "starting_structure": "a calculated one from the Alexandria database"}, "ground_state": {"method": "r²SCAN", "program": "our DFT code", "energy_above_hull_meV_per_atom": 29, "magnetic_order": "none"}, "run_times": {"this_property": ["Our DFT code, r²SCAN single point with Bader charges (16 atoms, 864 k-points): 1.9 min on 16 vCPUs (Intel Xeon)."]}}